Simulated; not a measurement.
{"material": "amorphous SiO₂/largely crystalline HfO₂ with an oxide layer of 50% B and 50% Sr", "family": "dipole layers between amorphous silica and largely crystalline hafnia", "design": {"dopant": "B", "codopant": "Sr", "share": 50}, "added_cations_1e14_per_cm2": {"B": 3.63, "Sr": 3.63}, "method": "Learned potentials made this structure. NEP89 quenched the two films, and PET-MAD relaxed them, and then, with every mass set to 25 u, melted the middle of the stack at 5000 K, held it at 3200 K for 4.5 ps, cooled it to 1400 K in 9 ps and then to 100 K, and relaxed it. r²SCAN in our DFT code at 500 eV (PAW, Γ point, dipole correction) then relaxed it for up to 12 steps, towards 0.12 eV/Å. Atoms tagged 0 stayed where the potentials put them, and those tagged 2 moved as one body. The undoped stacks' and crystalline oxides' values were calculated beforehand in our DFT code, with the same PAW files. A threshold shift is the vacuum step of a blank, which is the same stack with a layer of HfO₂, less this stack's.", "check_against_measurements": {"summary": "This method missed its check against measured shifts twice. At first, against the stack with no layer, only three of La, Al, Y, Mg and Sc had the right sign, where four were asked. The blank was brought in after that, and Ti, Ta, Sr and three lanthanides were tried, the last with Y standing in for them in the melt. Differences between layers were then 0.32 V off (root mean square), where 0.25 was allowed and predicting no change gives 0.44. Against the blank, ten of the 11 shifts were too negative, and two of the three measured as positive weren't reproduced. The most negative shift was about twice the largest reported for it, and for the four new elements with negative measured shifts, differences were no better than predicting none. So the check supports a large change's direction, and not its size. Most measured doses are unknown, and two values are inferred from abstracts. The other elements, and the gap, thickness and energy, are unchecked.", "properties": {"threshold shift": {"bar": "missed, with differences between layers 0.32 V off, where 0.25 was allowed and predicting no change gives 0.44, and two of three measured positive shifts not reproduced", "least_change_taken_as_resolved": "0.75 V"}}}, "limits": "There is no silicon channel, gate metal or fixed charge, and the layer was put at the interface by hand. The potentials have no explicit long-range electrostatics. PET-MAD's energies favour large dipoles more than r²SCAN's do, so it probably exaggerates differences between layers. The slab's free faces can set its gap. The melt's height is fixed by an assumed volume for each oxide, which the added thickness mostly repeats.", "zero_of_the_shifts": "The blank only adds HfO₂ to HfO₂, which should shift nothing, yet its vacuum step lies 0.26 ± 0.05 V from that of the stack with no layer, for an unknown cause. So the zero of these shifts is unsure by about that much, and those from the blank were mostly more negative than the measured ones.", "cells": 127, "threshold_shift_V": {"mean": -0.779, "standard_error": 0.09}, "added_thickness_angstrom": {"mean": 2.302, "standard_error": 0.025}, "slab_gap_r2SCAN_plus_HSE06_opening_eV": {"mean": 4.821, "standard_error": 0.05}, "energy_per_cation_from_crystalline_oxide_eV": {"mean": -0.693, "standard_error": 0.034}, "single_cells_shifts_V": [-0.87, -2.27, -1.44, -1.24, -1.27, -0.67, -1.03, 0.44, -0.82, -1.77, -2.49, -0.97, -2.03, 0.35, 1.29, -0.88, -3.1, -1.63, 0.39, -0.67, -0.37, 1.8, -0.62, -0.63, -0.25, 0.48, 0.45, -0.16, -2.29, -0.49, -0.43, -0.43, -2.81, -0.36, -1.29, -1.44, 0.51, 0.49, -0.57, -0.94, 1.1, 0.94, -0.13, 0.25, -0.66, -1.12, 0.76, 0.04, -1.89, 0.02, -0.74, -1.25, -0.86, -1.13, -0.66, -0.84, -1.28, -1.22, -0.33, -1.47, 0.53, -0.78, -0.31, -0.87, -2.07, 0.02, -0.19, -1.11, -1.72, -1.46, -0.73, -0.43, -0.07, 0.53, -0.22, -3.49, -3.39, -1.55, -2.18, -1.1, 0.72, -0.14, -0.65, -0.33, -1.55, -1.69, -0.57, -1.17, -1.22, 0.01, 0.58, 0.19, 1.01, 0.58, -1.25, -0.73, -0.17, -0.87, -1.05, -2.41, -0.43, 0.16, 0.4, 0.25, -2.19, -2.14, -1.07, -1.12, -1.53, -0.72, 0.14, -1.55, 0.28, -1.29, -1.08, -0.81, -1.67, -3.37, -1.0, -0.44, -1.66, 0.36, -1.12, -1.78, -0.44, -0.14, -3.14], "report": "Means over 127 cells, each ± its standard error. Learned potentials melted, quenched and relaxed them, and r²SCAN relaxed their middles further.\nLeft out: 1 because the gap was under 0.2 eV.\nThreshold shift from the blank: −0.78 ± 0.09 V. Single cells scatter by 1.01 V, with quartiles of −1.29, −0.74 and −0.14 V.\nThat is a dipole of −0.28 ± 0.03 D for each added cation, counted positive where the hafnia's side is positive.\nFrom the stack with no layer, the shift would be −0.52 ± 0.09 V. The check against measurements didn't settle which zero is better.\nFormal ionic charges on the same atoms, with no electronic screening, would give −0.82 ± 0.30 V from the blank.\nIn 4 of the cells, HSE06 at fixed atoms moves the shift by −0.03 ± 0.01 V. That isn't included.\nNo measured shift was compared for B.\nMeasured with Sr alone, in other stacks: the most negative of five caps of unknown dose (Kirsch et al., Applied Physics Letters, 2008), whose shifts were 0.25 to 0.6 V in size (Sivasubramani et al., VLSI Symposium 2007).\nB: effective coordination number 3.0, with B–O bonds of 1.37 Å. Of its oxygens, 26% also bind Si and 58% Hf. Its depths have a standard deviation of 1.7 Å.\nSr: effective coordination number 5.2, with Sr–O bonds of 2.53 Å. Of its oxygens, 42% also bind Si and 57% Hf. Its depths have a standard deviation of 1.7 Å.\nAgainst the stack with no layer, Si–O–Si bridges change by −0.0 ± 0.2 a cell, and oxygens on just one Si by +0.3 ± 0.3. Against the blank, whose HfO₂ itself opens about two bridges, they change by +2.0 ± 0.2 and −3.8 ± 0.3.\nThickness added to the stack with no layer: +2.30 ± 0.03 Å. The melt was held 2.31 Å taller, by an assumed 31.8 Å³ for each added cation with its oxygen, so this thickness mostly repeats an input.\nGap of the whole slab: 4.82 ± 0.05 eV, against 5.09 in the blank. It is r²SCAN's mean of 3.82 eV, plus the 1.00 eV that HSE06 adds in 4 of the cells.\nIn r²SCAN the highest filled state lies 94% on O, with 26% in the two unmelted outer layers. In r²SCAN the lowest empty state lies 50% on O, 37% on Hf, 9% on Si, with 66% in the two unmelted outer layers. A state's shares are as our DFT code divides it among the atoms, and another division would give other shares.\nEnergy to take in a cation from B₂O₃ (space group 152, relaxed in r²SCAN in VASP) and SrO (space group 225, relaxed in r²SCAN in VASP): −0.69 ± 0.03 eV. It includes what the fast quench leaves in the glass.\nr²SCAN's root mean square force on the melted atoms was 0.24 eV/Å before it relaxed them. The largest force left in a cell has a median of 0.10 eV/Å, and is at most 2.75.", "run_times": ["melt and quench of 2 cells with the learned potential PET-MAD, 64 runs (162 atoms): 2,868 to 6,389 s each on 4 vCPUs (AMD EPYC).", "r²SCAN relaxation in our DFT code, 128 runs (162 atoms): 114 to 1,656 s each on 16 vCPUs (AMD EPYC, Intel Xeon).", "HSE06 single point in our DFT code, 4 runs (162 atoms): 556 to 766 s each on 16 vCPUs (AMD EPYC, Intel Xeon)."]}